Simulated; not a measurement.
{"formula": "VRuPd", "space_group": "Cmc2_1", "property": "magnetic ground state among collinear orders", "method": {"name": "r²SCAN", "program": "dft", "known_error": "On metals of V to Ni other than oxides and halides in our tests, it told rightly whether a magnet has a net moment or is an antiferromagnet in 82 of 96, made strong magnets' net moments 14% too large on average, and gave moments to 13 of 22 that have no magnetic order. Its competing phases and elements may have used any of our builds. Put on one zero, their energies agreed within 0.13 meV per atom in nine of ten, but about one magnetic run in fifty ended in another state."}, "structure": {"cell": {"a": 2.931, "b": 12.881, "c": 4.415}, "sites": [["V", "4a", 0, 0.0856, 0], ["Ru", "4a", 0, 0.4311, 0.0025], ["Pd", "4a", 0, 0.2518, 0.6453]], "relaxed_in": "r²SCAN", "starting_structure": "a calculated one from the Alexandria database"}, "values": {"magnetic_order": "none", "kind_of_order_is_decided_in_this_method": true, "net_moment_μB_per_formula_unit": 0.0}, "ground_state": {"method": "r²SCAN", "program": "dft", "energy_above_hull_meV_per_atom": 78}, "notes_on_the_results": {"notes": ["No lower state came from starting with parallel or opposed spins."]}}